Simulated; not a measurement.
{"fragment": "I", "formula": "I", "covered_by": "CO*, 10 in the cell, or 9.9 a nm²", "face": "Rh(111)", "about": "Part of a network of reactions for the thermal atomic layer deposition of Rh on itself. The slab was cut from the crystal at rev-vdW-DF2's lattice (a = 3.811 Å), and is 6.6 Å thick, with its lowest 50% of atoms held. In rev-vdW-DF2's tests of this slab with Cl, CO and an adatom, a finer k-mesh than the energies' moved an energy of adsorption by up to 0.01 eV (0.6%), a wider cell (where the site was the same) by 0.04 eV (2.1%), and more held layers by 0.06 eV (3.0%), where the percentages are of those energies' mean size. The clean slab has no moment in rev-vdW-DF2, but r²SCAN+rVV10 has a magnetic state that is 3 meV an atom lower, which isn't used.", "method": "Plane-wave PAW DFT in our DFT code. rev-vdW-DF2 made the structures and vibrations, from starts that learned potentials proposed, and r²SCAN+rVV10, optB88-vdW and RPBE are single points on those structures. optB88-vdW is close kin to rev-vdW-DF2, so their agreement shows little. RPBE has no dispersion, so it binds large fragments too weakly, to the slab and to each other. A star marks what is adsorbed. Energies are electronic, with no zero-point energy unless they say so. PET-MAD ran with D3 dispersion. The slab is Rh64, with its lowest 32 atoms held, in a cell of 1.01 nm² by 22.5 Å, with a dipole correction. Its k-mesh is 2×2 shifted for structures and 3×3 shifted for energies, which are extrapolated from a Gaussian smearing of 0.2 eV. Each energy had a search for lower electronic states. rev-vdW-DF2's also tested for a magnet, and the other methods have spin only where it found one. In a bond or a structure the slab's atoms are marked (s) and the layer's (l), and z is from the slab's highest atom under the layer alone. Atoms count as bonded within 1.22 times the sum of their covalent radii plus 0.1 Å, and hollows of different stacking aren't told apart. Wavenumbers are with the slab held still, so by the reduced mass the stretch of a bond to one of its atoms is too low, by up to about half where that atom is much the lighter. The layer is held still too, so the stretch of a heavy atom's bond to one of its light atoms can be several times too low. The layer's copies are spectators, and whatever the equation names is added to them. Every structure has that same count, which stay whole on the slab but are arranged anew, and its energy is taken against the layer alone, as its own search arranged it, which needn't be the lowest way. What is added can squeeze the spectators into the rest of a small cell, which can cost more than on a wide face at this coverage. Only a metal atom that is added, bare or in a complex, may bond to spectators, and not if one of its ligands is their like. Any other bond to one counts as another species, and so as another step. Whether such a layer would form, or last at a process's temperature, isn't tested here.", "the_layer_alone_in_rev-vdW-DF2": {"copies_by_their_bonds": {"C to 3 Rh": 6, "C to 2 Rh": 2, "C to 1 Rh": 2}}, "known_errors": ["Against 9 binding energies of H, O and small molecules on Ru, Rh and Ir, derived from measurements, the mean absolute error was 0.33 eV (29% of the mean size) in rev-vdW-DF2, 0.49 (43%) in r²SCAN+rVV10, 0.33 (29%) in optB88-vdW and 0.29 (25%) in RPBE. In rev-vdW-DF2, all of them were too strong. RPBE's error is mostly that of NH₃ and two alkanes, which it binds too weakly or not at all. In rev-vdW-DF2, 7 differences between them of over 0.2 eV (0.61 on average) were 25% off, and 100% had the right sign. So rev-vdW-DF2 missed our pass mark (0.2 eV and 25%, with differences under 50% off and 85% right in sign). Trends between faces are barely tested. No measured case had a halogen, a precursor or a large ligand, or was on Mo or a compound.", "That check is of clean faces. Among spectators only two values were checked, water's binding among O on Ru and CO's barrier to burning among O on Rh (with 0.44 of a layer, against the measured 0.5), and the mean absolute error was 0.18 eV (20% of the mean size) in rev-vdW-DF2, 0.33 (37%) in r²SCAN+rVV10, 0.18 (21%) in optB88-vdW and 0.27 (30%) in RPBE. These are too few for a pass.", "A lower arrangement may exist. A fragment that is no step's reactant has seldom had such a start.", "Of 161 random states and tops on covered faces, a search twice as long from another seed found one lower by over 0.1 eV for 29 (18%), by 1.12 eV at most, and only a higher one for 25. It found one for 1 of the 2 that had none.", "In 14 random cases with no spin in the narrower cells, VASP's r²SCAN+rVV10 gave the saddles' heights over their two ends within 0.008 eV of this program's on average (1.0% of their mean size), and 0.04 eV at worst."], "search": "The learned potential PET-MAD relaxed 72 starts, and then 32 changes to the lowest. Some were set aside, as it bonded to a spectator (1 start). Another learned potential relaxed the lowest again. DFT relaxed 5 of the proposed structures.", "reaction": "I(g) → I*", "its_energy_eV": {"covered": {"rev-vdW-DF2": -2.39, "r²SCAN+rVV10": -2.66, "optB88-vdW": -2.37, "RPBE": -1.25, "range": "1.41 eV, 65% of their mean size (0.29 eV without RPBE)", "signs": "agree"}, "clean": {"rev-vdW-DF2": -3.4, "r²SCAN+rVV10": -3.62, "optB88-vdW": -3.31, "RPBE": -2.64}}, "rise_from_the_clean_face_eV": {"rev-vdW-DF2": 1.01, "r²SCAN+rVV10": 0.96, "optB88-vdW": 0.94, "RPBE": 1.39, "range": "0.45 eV, 42% of their mean size (0.07 eV without RPBE)", "signs": "agree"}, "in_rev-vdW-DF2": {"bonded": "I to 3 Rh", "bonded_on_the_clean_face": "I to 3 Rh", "bonds_to_the_slab_Å": {"I1–Rh(s)": [2.69, 2.69, 2.69]}, "bader_charge_e": 0.13, "work_function_eV": {"the_layer_alone": 7.07, "with_it": 6.63}, "wavenumbers_cm-1": "95 95 128", "to_the_nearest_spectators_Å": ["I1–C(l) 3.20", "I1–C(l) 3.20", "I1–C(l) 3.20"], "structure_Å": "I1 0.00 0.00 1.99; Rh(s) 1.36 0.78 -0.19; Rh(s) 0.00 -1.57 -0.19; Rh(s) -1.34 0.78 -0.20; C(l) -2.77 -1.59 1.77; C(l) 0.00 3.19 1.78; C(l) 2.76 -1.59 1.75"}, "run_times": ["a search for a fragment's layers with the learned potential PET-MAD (104 atoms): 1,546 s on 16 vCPUs (AMD EPYC).", "anneals by molecular dynamics, and relaxations with a learned potential, and not DFT (84 atoms): 80 s on one shared H100.", "relaxations with a learned potential, and not DFT, 2 runs (84 to 85 atoms): 2 s each on one shared H100.", "rev-vdW-DF2 relaxation of a slab in our DFT code, 10 runs (84 to 85 atoms): 51 to 296 s each on 16 vCPUs (AMD EPYC, Intel Xeon).", "rev-vdW-DF2 single point on a slab in our DFT code, with a search for lower electronic states, 4 runs (84 to 85 atoms): 41 to 308 s each on 16 vCPUs (AMD EPYC, Intel Xeon).", "a search for a fragment's poses with the learned potential PET-MAD (65 atoms): 43 s on 16 vCPUs (AMD EPYC).", "a search for a fragment's poses among spectators with the learned potential PET-MAD (85 atoms): 401 s on 16 vCPUs (Intel Xeon).", "r²SCAN+rVV10 single point on a slab in our DFT code, with a search for lower electronic states, 2 runs (84 to 85 atoms): 127 to 548 s each on 16 vCPUs (AMD EPYC, Intel Xeon).", "optB88-vdW single point on a slab in our DFT code, with a search for lower electronic states, 2 runs (84 to 85 atoms): 64 to 121 s each on 16 vCPUs (AMD EPYC, Intel Xeon).", "RPBE single point on a slab in our DFT code, with a search for lower electronic states, 2 runs (84 to 85 atoms): 76 to 78 s each on 16 vCPUs (Intel Xeon).", "rev-vdW-DF2 force constants of an adsorbate by finite differences in our DFT code (85 atoms): 72 s on 16 vCPUs (AMD EPYC)."]}